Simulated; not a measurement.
{"formula": "NiWO4", "space_group": "P2/c", "property": "relaxed structure and ground state", "method": {"name": "rVV10", "program": "VASP 6.6.1", "in_general": "The crystal is relaxed with density functional theory in VASP, a plane-wave PAW code, using rVV10, a nonlocal van der Waals functional, with spin. DFT starts from a learned potential's guess (PET-MAD or PET-OMat) where that lies near the starting structure, and from the starting structure too where the guess goes far. A few collinear magnetic orders are tried wherever a moment survives, and the relaxation keeps the starting symmetry unless such an order lowers it. All this is at 0 K, for perfectly ordered crystals, without zero-point energy, spin–orbit coupling or a Hubbard U. VASP gives the energies, forces and stresses, and our own optimiser moves the atoms and the cell, with the stress corrected for the finite cutoff.", "caveats": ["This functional's exchange is a GGA's, which makes a magnetic insulator's gap far too narrow, or closes it. In our test rev-vdW-DF2 gave NiCl₂ 1.0 eV, where HSE06 gave 4.2."]}, "notes": ["This functional's exchange is a GGA's, which makes a magnetic insulator's gap far too narrow, or closes it. In our test rev-vdW-DF2 gave NiCl₂ 1.0 eV, where HSE06 gave 4.2."], "values": {"volume_Å3_per_atom": 10.97, "density_g_per_cm3": 7.73, "formation_energy_eV_per_atom": -1.89, "band_gap_eV": 1.22, "least_direct_gap_eV": 1.34, "magnetic_order": "antiferromagnetic", "net_spin_moment_μB_per_formula_unit": 0.0, "largest_atomic_spin_moment_μB": 1.51}, "structure": {"cell": {"a": 4.607, "b": 5.736, "c": 4.981, "beta": 89.92}, "sites": [["Ni", "2e", 0, 0.1557, 0.25], ["W", "2f", 0.5, 0.6789, 0.25], ["O", "4g", 0.2404, 0.1209, 0.5942], ["O", "4g", 0.2772, 0.391, 0.0694]], "relaxed_in": "rVV10", "starting_structure": "a measured one from the Crystallography Open Database", "before_relaxation": {"space_group": "P2/c", "cell": {"a": 4.599, "b": 5.661, "c": 4.907, "beta": 90.03}, "sites": [["Ni", "2e", 0, 0.1616, 0.25], ["W", "2f", 0.5, 0.6786, 0.25], ["O", "4g", 0.2356, 0.1228, 0.6047], ["O", "4g", 0.2759, 0.3895, 0.0796]]}}, "measured": ["Measured at an unlisted temperature: a = 4.599 Å, b = 5.661 Å, c = 4.907 Å and β = 90.03° (Weitzel, Zeitschrift für Kristallographie 144, 238, 1976; COD 8103678). The relaxed volume is 3.0% larger. In the measured cell, the relaxed fractional coordinates put every atom within 0.06 Å of its measured place."], "notes_on_the_results": {"notes": ["Relaxed NiWO₄: space group P2/c, 12 atoms in the primitive cell, 10.97 Å³ per atom, 7.73 g/cm³", "Neighbours: Ni has 6 O (2 at 2.05, 2 at 2.06 and 2 at 2.08 Å) [NiO₆ octahedron, angles 81 to 98°]. W has 6 O (2 at 1.83, 2 at 1.93 and 2 at 2.14 Å) [WO₆ octahedron, uneven bonds, angles 75 to 102°]. O1 has 1 W at 1.83 Å and 2 Ni at 2.05 and 2.08 Å. O2 has 2 W at 1.93 and 2.14 Å and 1 Ni at 2.06 Å. The shortest Ni–Ni distance is 3.06 Å, W–W 3.23 Å and Ni–W 3.52 Å.", "Formation energy: −1.890 eV per atom, from ferromagnetic fcc Ni (space group Fm-3m), bcc W (space group Im-3m) and O₂ molecules.", "Magnetism: antiferromagnetic, with no net moment. Spins are parallel out to 3.06 Å, and opposed in all of the Ni–Ni pairs at 4.61 Å and in none at 4.67 Å. The spins form alternating (100) layers, 4.6 Å apart. The moments within atomic spheres, whose radii are about 0.4 of each atom's shortest bond and so grow with it, are Ni ±1.51, O1 ±0.06 μB.", "This is the lowest state found from 13 collinear starts. On the structure relaxed from parallel spins, rougher runs with fewer k-points give the states these energies in meV per Ni, by the share of Ni–Ni pairs that are opposed: this order (none at 3.06 Å, all at 4.61 Å and none at 4.67 Å), −31; none at 3.06 Å, all at 4.61 Å and all at 4.67 Å, −18.1; none at 3.06 Å, none at 4.61 Å and all at 4.67 Å, −17.7; half at 3.06 Å, all at 4.61 Å and half at 4.67 Å, −17.1; all at 3.06 Å, none at 4.61 Å and all at 4.67 Å, −14.0; parallel, 0. With the full k-points, and relaxed only where that promised a gain, this state lies 31 meV per Ni below parallel spins. This order promised next to none, so its structure is the one to which the parallel start relaxed. The list leaves out further states, from −16.0 up.", "Band gap (rVV10): 1.22 eV, indirect. The least direct gap is 1.34 eV. That is in the zone of the magnetic cell, which is twice as large as the crystal's primitive cell and folds its bands."]}, "run_times": {"this_calculation": ["VASP, rVV10 single point, 10 runs (12 atoms): from 70 s (36 k-points, spin-polarised, light settings) to 6.0 min (192 k-points, spin-polarised) on 16 vCPUs, summing to 24 min.", "VASP, rVV10 single point, 11 runs (24 atoms, spin-polarised): from 2.4 min to 14 min (both of those: 36 k-points, light settings) on 32 vCPUs, summing to 61 min.", "The learned potential PET-OMat, finite-difference Hessian to precondition DFT's relaxation (12 atoms): 9 s on 4 vCPUs (Intel Xeon).", "VASP, rVV10 relaxation (12 atoms, 72 k-points, spin-polarised, 4 steps): 6.9 min on 16 vCPUs (AMD EPYC).", "VASP, rVV10 single point with band energies (24 atoms, 72 k-points, bands at 152 k-points, spin-polarised): 41 min on 32 vCPUs (AMD EPYC).", "Together these used 63 vCPU-hours."]}}